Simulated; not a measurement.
{"formula": "HoPd2Sn", "space_group": "Fm-3m", "property": "surface energy and work function", "of": {"face": "(1 0 0)", "terminations": ["HoSn, with 2 Pd at 1.68 Å beneath it as cut", "2 Pd, with HoSn at 1.68 Å beneath it as cut"]}, "method": {"name": "r²SCAN on a slab", "program": "our DFT code", "known_error": "In our r²SCAN tests, work functions were 0.2 eV too low on average and up to 0.7 (37 faces of 16 crystals), and five elements' mean surface energies within 21% of measurement; compounds' are untested."}, "notes": ["The surface stress is rough: in our test on one face of a metal, it went from 0.8 to 1.9 N/m with the mesh and the thickness.", "The cut breaks 17.7 Ho–Pd (2.91 Å), 17.7 Pd–Sn (2.91 Å), 8.9 Ho–Sn (3.36 Å) and 8.9 Pd–Pd (3.36 Å) bonds per nm², for the two new faces together.", "The slab's two sides differ, so its energy and stress are their means, and any pair of numbers is in the order of the terminations.", "The slab is bare and stoichiometric. A learned potential (PET-OMat) chose its cut and starting positions, from which r²SCAN relaxed it, with its middle held. A reconstruction may have been missed, and no other thickness was tried.", "The values leave out spin–orbit coupling.", "The remaining notes are on the crystal's structure and ground state.", "A real form can lie above another if it is made at high pressure or temperature. DFT can also misrank two forms, as r²SCAN puts rutile above anatase, and hcp Co above bcc.", "Ho is calculated as trivalent, with its 4f electrons held in the core, so their moment and levels are left out. Its PAW file is pslibrary's, regenerated with an added f projector that was set by agreement with VASP.", "The ground state's values with spin–orbit coupling are our DFT code's without it, plus the changes that VASP finds in r²SCAN, since our DFT code can't add it with our PAW files that hold 4f electrons in the core."], "structure": {"cell": {"a": 6.716}, "sites": [["Ho", "4a", 0, 0, 0], ["Pd", "8c", 0.25, 0.25, 0.25], ["Sn", "4b", 0.5, 0.5, 0.5]], "relaxed_in": "r²SCAN", "starting_structure": "a measured one from the Crystallography Open Database", "slab": {"atoms": 20, "thickness_A": 16.8, "surface_cell": {"a": 4.75, "b": 4.75, "gamma": 90.0}}}, "values": {"mean_surface_energy_J_per_m2": 1.3, "work_function_eV": [3.41, 4.48], "mean_tensile_surface_stress_averaged_over_directions_N_per_m": 1.5, "outer_atoms_move_out_from_slab_middle_A": [{"Ho": 0.0, "Sn": -0.04}, {"Pd": -0.25}]}, "ground_state": {"method": "r²SCAN", "program": "our DFT code", "energy_above_hull_meV_per_atom": 9, "magnetic_order_without_4f_moments": "none"}, "notes_on_the_results": {"notes": ["Another cut of this face gives 1.33 J/m².", "The remaining notes are on the crystal's structure and ground state.", "The crystal lies 9 meV per atom above another structure of this formula, one from Alexandria in space group P6_3/mmc."]}, "run_times": {"this_property": ["The learned potential PET-OMat, first guess at the structure, which DFT may not use (4 atoms): 11 s on 4 vCPUs (AMD EPYC).", "The learned potential PET-OMat, screening and relaxations of candidate slabs, 3 runs (at most 112 atoms): from 35 s (1 face) to 99 s (8 faces) on 16 vCPUs (AMD EPYC), summing to 3.0 min.", "Our DFT code, r²SCAN relaxation in a fixed cell, 6 runs (cell with vacuum): from 11 s (16 atoms, 64 k-points, 5 steps) to 65 s (32 atoms, 40 k-points, 5 steps) on 16 vCPUs (AMD EPYC), summing to 3.8 min.", "Our DFT code, r²SCAN single point, 7 runs: from 26 s (16 atoms, 144 k-points, cell with vacuum) to 62 s (32 atoms, 84 k-points, cell with vacuum) on 16 vCPUs (AMD EPYC), summing to 4.7 min.", "Our DFT code, r²SCAN single point, 3 runs (4 atoms): from 38 s (2,448 k-points) to 81 s (3,024 k-points) on 4 vCPUs (AMD EPYC), summing to 2.8 min.", "Together these used 3.3 vCPU-hours.", "These runs were for 6 cuts of its faces together."]}}